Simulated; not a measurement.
{"formula": "Pd4Au4In", "space_group": "I4/mmm", "property": "Bader charges", "method": {"name": "r²SCAN, with Bader's analysis of the density", "program": "our DFT code", "known_error": "In our tests on over 100 crystals, our DFT code's and VASP's mean charges of an element differed by 0.01 e in the median, and by about 0.3 e at most, in perchlorates, where our DFT code's match a calculation with all the electrons."}, "notes": ["A Bader charge is not an oxidation state: in a salt it's usually smaller, and in an alloy it also counts how the atoms share the space.", "Our own script averages the atoms' charges, and gives any maximum of the density on a bond between two like atoms of a non-metal or metalloid to those atoms.", "Electrons between the atoms, as in an electride, count as an atom's unless the density has a maximum there.", "The values leave out spin–orbit coupling."], "structure": {"cell": {"a": 8.713, "c": 3.917}, "sites": [["Pd", "8h", 0.3351, 0.3351, 0], ["Au", "8i", 0.3312, 0, 0], ["In", "2a", 0, 0, 0]], "relaxed_in": "r²SCAN", "starting_structure": "a calculated one from the Alexandria database"}, "values": {"mean_charges_e": {"Pd": -0.08, "Au": -0.16, "In": 0.96}, "mean_basin_volumes_Å3": {"Pd": 15.9, "Au": 17.7, "In": 14.2}}, "ground_state": {"method": "r²SCAN", "program": "our DFT code", "energy_above_hull_meV_per_atom": 19, "magnetic_order": "none"}, "run_times": {"this_property": ["Our DFT code, r²SCAN single point with Bader charges (9 atoms, 648 k-points): 28 s on 4 vCPUs (AMD EPYC)."]}}